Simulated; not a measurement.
{"material": "amorphous SiO₂/largely crystalline HfO₂ with an oxide layer of 50% Dy and 50% La, at 3.6×10¹⁴ cations/cm²", "family": "thinner and thicker dipole layers between amorphous silica and largely crystalline hafnia", "design": {"dopant": "La", "codopant": "Dy", "share": 50, "cations": 4}, "added_cations_1e14_per_cm2": {"Dy": 1.81, "La": 1.81}, "method": "Learned potentials made this structure. NEP89 quenched the two films, and PET-MAD relaxed them, and then, with every mass set to 25 u, melted the middle of the stack at 5000 K, held it at 3200 K for 4.5 ps, cooled it to 1400 K in 9 ps and then to 100 K, and relaxed it. r²SCAN in our DFT code at 500 eV (PAW, Γ point, dipole correction) then relaxed it for up to 12 steps, towards 0.12 eV/Å. Atoms tagged 0 stayed where the potentials put them, and those tagged 2 moved as one body. The undoped stacks' and crystalline oxides' values were calculated beforehand in our DFT code, with the same PAW files. A threshold shift is the vacuum step of a blank, which is the same stack with a layer of HfO₂, less this stack's. The learned potential is poor for open 4f shells, so it melted Y in place of Dy, and only the DFT relaxation tells the two apart. There Dy is trivalent, with its 4f electrons held in the core, so their levels are left out of the gap. The blank's layer has as many cations as this one. What HSE06 adds to the blank is taken from a blank with eight. No cell was tested for whether bonds still join the silica to the hafnia.", "check_against_measurements": "At this dose the method failed its check. With La, Al and Y, mean shifts from the blank were 0.165 V off, where predicting no shift gives 0.166, though the three came out in the measured order. From the stack with no layer, which wasn't the check's zero, they were 0.05 V off. The measured values were interpolated or scaled from other doses, and the other elements and quantities are unchecked at this one. Measured with Dy alone, in other stacks: about −0.25 V from a 1 nm cap, of which an unknown share reached the interface (Van Elshocht et al., Journal of Vacuum Science and Technology B 27, 209, 2009). Measured with La alone, in other stacks: −55 mV for each 10¹⁴/cm² (Suarez-Segovia et al., IEEE Electron Device Letters), and −0.35 V from a cap of unknown dose (Sato et al., VLSI Symposium 2008).", "limits": "There is no silicon channel, gate metal or fixed charge, and the layer was put at the interface by hand. The potentials have no explicit long-range electrostatics. PET-MAD's energies favour large dipoles more than r²SCAN's do, so it probably exaggerates differences between layers. The slab's free faces can set its gap. The melt's height is fixed by an assumed volume for each oxide, which the added thickness mostly repeats.", "note": "This is one small glass. Its step scatters from glass to glass by 0.6 to 1.2 V, depending on the layer, so only the mean of many is a prediction. A state's shares are as our DFT code divides it among the atoms, and another division would give other shares.", "caution": "Some of these results are doubtful; see the notes after them.", "zero_of_the_shifts": "The blank only adds HfO₂ to HfO₂, which should shift nothing, yet its vacuum step lies 0.21 ± 0.05 V from that of the stack with no layer, for an unknown cause. So the zero of these shifts is unsure by about that much, and those from the blank were mostly more negative than the measured ones.", "threshold_shift_of_all_cells_V": {"mean": -0.312, "standard_error": 0.072, "cells": 128, "mean_from_the_stack_with_no_layer": -0.099}, "r2SCAN": {"vacuum_step_hafnia_less_silica_eV": -1.562, "slab_gap_eV": 4.141, "highest_filled_state_shares": {"O": 0.94, "Si": 0.02, "Hf": 0.02, "Dy": 0.0, "La": 0.02}, "lowest_empty_state_shares": {"O": 0.39, "Si": 0.0, "Hf": 0.61, "Dy": 0.0, "La": 0.0}, "threshold_shift_V": 0.801, "largest_force_left_eV_per_angstrom": 1.481, "dopants": {"Dy": {"effective_coordination_number": 4.56, "oxygen_bond_angstrom": 2.212, "share_of_its_oxygens_on_Si": 0.89, "share_of_its_oxygens_on_Hf": 0.22}, "La": {"effective_coordination_number": 4.32, "oxygen_bond_angstrom": 2.387, "share_of_its_oxygens_on_Si": 0.6, "share_of_its_oxygens_on_Hf": 0.5}}, "Si_O_Si_bridges": 42, "oxygens_on_one_Si": 12, "O_O_bonds": 0}, "structure_from_the_learned_potentials": {"cell_angstrom": [10.5, 10.5, 28.0], "elements": "O Si O O O Si Si Si Si O O Si O O Si O O Si O O O Si O O O O O Si Si Si O O O O O Si O Si O Si O O O Si Si O O O Si Si O O Si O Si O O O O O O Si O O Si O O O O O O Si Hf O O Hf O Hf O Hf O O Hf O Hf O O O O O Hf Hf Hf O O Hf O O O Hf O Hf O Hf O O O O Hf Hf Hf Hf O Hf O O O Hf O O O O O Hf O Hf O O O O Hf O O O O Hf O O O O O Hf O O O Dy La O Dy La O O O O", "tags": "0001011010000111101011011110001101000101110000011001111010000110010101112222112111222211111122212211222211112211122221122121221111122111212222111111111111", "positions_angstrom": [[9.705, 2.914, 5.409], [5.353, 4.503, 6.82], [2.316, 9.972, 5.934], [5.972, 3.853, 10.792], [0.91, 6.389, 7.75], [9.172, 5.849, 13.318], [5.159, 0.002, 11.806], [0.956, 6.766, 6.15], [10.494, 7.157, 11.079], [6.154, 0.969, 8.015], [7.594, 1.298, 5.847], [10.492, 2.656, 8.559], [0.578, 3.699, 7.464], [7.86, 8.777, 10.213], [4.882, 2.648, 11.01], [1.318, 7.047, 10.187], [1.848, 10.099, 10.454], [9.18, 1.547, 6.186], [5.257, 10.06, 10.217], [6.654, 5.392, 6.44], [1.105, 4.29, 11.794], [2.298, 9.753, 11.985], [1.204, 1.643, 8.937], [2.809, 8.233, 12.144], [9.662, 5.431, 14.815], [5.681, 1.551, 11.919], [9.022, 4.58, 12.286], [7.882, 5.614, 7.446], [3.874, 9.891, 6.47], [2.011, 6.292, 8.935], [0.058, 6.58, 12.625], [6.504, 6.352, 10.17], [5.508, 2.968, 6.303], [3.379, 5.701, 12.035], [10.183, 0.298, 5.836], [0.75, 9.684, 6.399], [4.953, 0.424, 5.768], [7.87, 7.246, 9.723], [9.308, 1.839, 7.784], [2.602, 4.54, 11.25], [9.205, 6.524, 10.312], [3.487, 3.206, 11.568], [0.666, 5.363, 5.327], [6.073, 1.426, 6.45], [3.725, 6.947, 6.633], [9.153, 5.271, 6.601], [5.13, 4.514, 8.441], [2.447, 4.873, 9.634], [10.146, 3.568, 11.576], [10.303, 4.247, 6.143], [4.221, 5.457, 6.175], [9.966, 3.362, 9.945], [0.791, 0.125, 9.372], [8.461, 10.285, 12.367], [6.312, 4.789, 9.541], [3.804, 10.355, 8.034], [10.144, 2.223, 12.41], [2.442, 7.147, 5.697], [4.506, 8.368, 6.395], [0.769, 9.697, 8.032], [0.193, 8.203, 5.933], [4.342, 9.016, 15.299], [5.85, 9.279, 12.59], [7.91, 7.113, 8.096], [4.909, 0.551, 8.984], [10.206, 8.688, 11.335], [7.689, 4.542, 8.667], [4.44, 1.95, 9.619], [3.37, 6.848, 8.229], [1.208, 10.017, 13.124], [8.024, 6.993, 13.358], [9.005, 9.716, 10.993], [0.861, 6.515, 22.234], [0.853, 2.513, 20.666], [0.861, 5.038, 20.85], [4.359, 1.261, 22.247], [9.682, 1.195, 18.645], [2.528, 10.242, 17.334], [2.611, 5.364, 22.666], [0.827, 2.415, 18.436], [4.219, 7.699, 14.401], [0.837, 8.994, 17.063], [6.109, 3.924, 21.14], [6.111, 0.113, 22.673], [0.858, 1.258, 22.246], [7.857, 10.292, 20.852], [6.123, 3.429, 18.95], [2.569, 3.709, 18.942], [2.648, 8.925, 18.96], [2.583, 6.386, 18.639], [6.121, 4.924, 17.412], [4.176, 2.418, 18.561], [7.86, 6.514, 22.237], [4.356, 7.762, 20.659], [0.859, 10.293, 20.845], [9.614, 5.113, 16.847], [2.608, 2.555, 22.621], [7.854, 2.514, 20.661], [2.636, 5.237, 15.086], [9.596, 10.181, 17.245], [6.112, 7.804, 22.614], [7.858, 1.263, 22.245], [4.36, 10.289, 20.858], [2.609, 3.923, 21.145], [9.661, 3.722, 18.995], [4.503, 6.082, 17.01], [2.478, 1.22, 18.732], [7.679, 6.162, 16.893], [6.109, 9.176, 21.142], [9.608, 9.179, 21.131], [6.182, 10.006, 17.278], [2.63, 4.984, 17.016], [4.598, 0.729, 17.562], [4.36, 6.509, 22.242], [2.603, 7.807, 22.612], [9.602, 2.559, 22.623], [7.855, 7.764, 20.652], [0.854, 7.531, 18.477], [0.906, 6.357, 16.741], [9.61, 5.369, 22.664], [4.358, 5.038, 20.851], [7.517, 0.902, 17.48], [9.61, 7.81, 22.602], [4.34, 7.404, 18.569], [4.356, 2.51, 20.661], [2.608, 9.175, 21.137], [6.084, 8.89, 18.97], [9.208, 10.312, 15.251], [9.626, 6.371, 18.522], [7.913, 8.828, 17.002], [7.893, 7.463, 18.509], [9.61, 0.115, 22.662], [6.11, 5.363, 22.665], [9.58, 8.89, 18.979], [5.843, 9.695, 15.258], [8.066, 2.499, 18.556], [2.605, 0.112, 22.665], [6.132, 6.279, 18.925], [7.859, 5.042, 20.849], [0.862, 7.764, 20.648], [6.106, 2.555, 22.616], [9.607, 3.926, 21.146], [7.937, 3.714, 16.971], [0.883, 0.98, 16.774], [4.368, 3.619, 16.998], [4.714, 7.308, 12.279], [1.777, 6.997, 14.35], [4.323, 8.692, 16.956], [7.718, 9.126, 13.998], [0.284, 1.139, 14.203], [3.613, 0.183, 12.253], [3.064, 10.004, 15.324], [0.78, 3.77, 16.918], [9.759, 0.216, 9.964]]}, "structure_after_r2SCAN": {"cell_angstrom": [10.5, 10.5, 28.0], "elements": "O Si O O O Si Si Si Si O O Si O O Si O O Si O O O Si O O O O O Si Si Si O O O O O Si O Si O Si O O O Si Si O O O Si Si O O Si O Si O O O O O O Si O O Si O O O O O O Si Hf O O Hf O Hf O Hf O O Hf O Hf O O O O O Hf Hf Hf O O Hf O O O Hf O Hf O Hf O O O O Hf Hf Hf Hf O Hf O O O Hf O O O O O Hf O Hf O O O O Hf O O O O Hf O O O O O Hf O O O Dy La O Dy La O O O O", "tags": "0001011010000111101011011110001101000101110000011001111010000110010101112222112111222211111122212211222211112211122221122121221111122111212222111111111111", "positions_angstrom": [[9.705, 2.914, 5.409], [5.353, 4.503, 6.82], [2.316, 9.972, 5.934], [5.971, 3.825, 10.797], [0.91, 6.389, 7.75], [9.095, 5.659, 13.194], [5.214, -0.095, 11.76], [0.956, 6.766, 6.15], [10.39, 7.138, 11.017], [6.154, 0.969, 8.015], [7.594, 1.298, 5.847], [10.492, 2.656, 8.559], [0.578, 3.699, 7.464], [7.793, 8.781, 10.136], [4.875, 2.608, 11.03], [1.249, 7.027, 10.184], [1.806, 10.043, 10.425], [9.18, 1.547, 6.186], [5.376, 10.089, 10.167], [6.654, 5.392, 6.44], [1.112, 4.312, 11.81], [2.598, 9.336, 11.645], [1.204, 1.643, 8.937], [3.491, 8.145, 11.196], [9.698, 5.279, 14.654], [5.636, 1.492, 11.944], [9.029, 4.32, 12.265], [7.882, 5.614, 7.446], [3.874, 9.891, 6.47], [2.011, 6.292, 8.935], [-0.103, 6.515, 12.526], [6.461, 6.327, 10.141], [5.508, 2.968, 6.303], [3.324, 5.72, 12.095], [10.183, 0.298, 5.836], [0.75, 9.684, 6.399], [4.953, 0.424, 5.768], [7.811, 7.243, 9.699], [9.308, 1.839, 7.784], [2.614, 4.544, 11.264], [9.111, 6.479, 10.282], [3.502, 3.216, 11.583], [0.666, 5.363, 5.327], [6.073, 1.426, 6.45], [3.725, 6.947, 6.633], [9.153, 5.271, 6.601], [5.13, 4.514, 8.441], [2.477, 4.887, 9.652], [10.254, 3.396, 11.618], [10.303, 4.247, 6.143], [4.221, 5.457, 6.175], [10.006, 3.281, 9.988], [0.776, 0.127, 9.354], [8.416, 10.298, 12.287], [6.312, 4.748, 9.533], [3.804, 10.355, 8.034], [10.514, 2.034, 12.403], [2.442, 7.147, 5.697], [4.506, 8.368, 6.395], [0.769, 9.697, 8.032], [0.193, 8.203, 5.933], [4.351, 8.882, 15.001], [5.954, 9.172, 12.481], [7.91, 7.113, 8.096], [4.909, 0.551, 8.984], [10.08, 8.666, 11.278], [7.689, 4.542, 8.667], [4.418, 1.936, 9.633], [3.37, 6.848, 8.229], [1.599, 9.072, 12.866], [7.884, 6.745, 13.232], [8.924, 9.733, 10.906], [0.944, 6.192, 21.944], [0.936, 2.19, 20.376], [0.944, 4.716, 20.561], [4.442, 0.938, 21.957], [9.771, 0.898, 18.361], [2.621, 9.963, 17.101], [2.694, 5.042, 22.377], [0.908, 2.114, 18.154], [4.157, 7.622, 14.041], [0.95, 8.717, 16.812], [6.191, 3.602, 20.85], [6.194, -0.21, 22.383], [0.94, 0.935, 21.956], [7.94, 9.969, 20.562], [6.215, 3.126, 18.671], [2.651, 3.398, 18.666], [2.748, 8.617, 18.696], [2.687, 6.083, 18.405], [6.196, 4.647, 17.138], [4.274, 2.129, 18.291], [7.942, 6.191, 21.947], [4.439, 7.439, 20.369], [0.942, 9.97, 20.555], [9.697, 4.812, 16.618], [2.691, 2.232, 22.331], [7.937, 2.192, 20.371], [2.76, 4.757, 14.853], [9.698, 9.893, 16.954], [6.194, 7.481, 22.324], [7.941, 0.94, 21.955], [4.443, 9.966, 20.568], [2.692, 3.6, 20.855], [9.733, 3.416, 18.716], [4.594, 5.827, 16.708], [2.56, 0.926, 18.478], [7.75, 5.885, 16.631], [6.192, 8.853, 20.852], [9.691, 8.856, 20.841], [6.27, 9.741, 17.015], [2.716, 4.651, 16.77], [4.712, 0.437, 17.35], [4.443, 6.186, 21.952], [2.686, 7.484, 22.322], [9.684, 2.236, 22.333], [7.938, 7.441, 20.362], [0.963, 7.23, 18.191], [1.062, 6.069, 16.484], [9.693, 5.047, 22.375], [4.441, 4.715, 20.562], [7.648, 0.603, 17.146], [9.692, 7.487, 22.312], [4.41, 7.121, 18.266], [4.439, 2.188, 20.372], [2.691, 8.852, 20.847], [6.164, 8.573, 18.666], [9.502, 9.947, 14.928], [9.716, 6.096, 18.237], [7.984, 8.556, 16.654], [7.965, 7.186, 18.201], [9.693, -0.208, 22.372], [6.192, 5.04, 22.375], [9.646, 8.6, 18.674], [5.882, 9.496, 15.022], [8.145, 2.198, 18.26], [2.687, -0.21, 22.376], [6.204, 5.972, 18.652], [7.942, 4.719, 20.559], [0.944, 7.441, 20.358], [6.189, 2.233, 22.326], [9.69, 3.604, 20.856], [8.036, 3.433, 16.702], [0.979, 0.703, 16.482], [4.474, 3.332, 16.747], [4.99, 7.122, 12.062], [1.833, 6.49, 14.054], [4.308, 8.448, 16.631], [7.798, 8.95, 13.854], [0.79, 0.517, 13.905], [3.64, -0.013, 12.186], [3.129, 9.944, 15.08], [0.856, 3.494, 16.675], [9.73, 0.214, 9.908]]}, "notes_on_the_results": {"known_limit": "Where our DFT code holds a lanthanide's 4f shell in the core, it uses pslibrary's PAW files with an added f projector. That projector was set by agreement with VASP, so a repeat in VASP isn't wholly independent. "}, "run_times": ["melt and quench of 2 cells with the learned potential PET-MAD, 64 runs (154 atoms): 1,974 to 5,751 s each on 4 vCPUs (AMD EPYC, Intel Xeon).", "r²SCAN relaxation in our DFT code, 128 runs (154 atoms): 101 to 719 s each on 16 vCPUs (AMD EPYC, Intel Xeon).", "HSE06 single point in our DFT code, 4 runs (154 atoms): 476 to 935 s each on 16 vCPUs (AMD EPYC, Intel Xeon)."]}